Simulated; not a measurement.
{"material": "AgMg(110) on RuSi(110) (caesium chloride structure)", "family": "metal films on silicides and a germanide", "design": {"metal": "AgMg(110)", "substrate": "RuSi(110)"}, "interface": "AgMg(110) on RuSi(110) (caesium chloride structure)", "metal_structure": "caesium chloride", "model": "A clean film on a clean face, at 0 K. It is strained to a common cell with at least six of its atoms to a layer, and never to a smaller one or a multiple of that, even where the two lattices match, so it usually meets the face at many different sites. The work of adhesion is the work to part them, or twice the metal's surface energy if that is less. The contact angle follows from it by the Young–Dupré equation.", "method": "r²SCAN+rVV10 with PAW at 450 eV, in the DFT code. The learned potential PET-MAD searched for the face's reconstruction and the film's placing, and DFT relaxed the lowest that it found, with the ceramic's lower half held and the film's outer layers rigid. There is no dipole correction. Each material's crystal and surface energy, and an insulator's band edges, were calculated once beforehand, and aren't among this design's timed runs.", "check_against_measurements": {"summary": "No measurement of wetting was found for these crystals, so the values are unchecked. On insulating oxides and halides, the same method's changes were 0.73 J/m² off, against 0.84 for predicting none.", "properties": {}}, "warnings": ["The film is perfectly ordered, and none of its elements is let gather at a face. Its contact angle is only formal."], "work_of_adhesion_J_per_m2": 2.18, "work_to_part_J_per_m2": 2.48, "work_to_part_before_sides_relax_J_per_m2": 2.61, "work_to_part_by_PET_MAD_J_per_m2": 2.27, "given_back_as_sides_relax_J_per_m2": {"film": 0.05, "ceramic": 0.08}, "contact_angle_degrees": 0, "metal_surface_energy_J_per_m2": 1.09, "ceramic_surface_energy_mean_of_both_faces_J_per_m2": 2.08, "first_layer_above_highest_ceramic_atom_angstrom": 2.35, "first_layer_to_nearest_ceramic_atom": {"Ag–Si": {"least_angstrom": 2.72, "mean_angstrom": 2.77, "film_atoms": 3, "film_atoms_near_the_least": 3, "near_means_within_angstrom": 0.35}, "Ag–Ru": {"least_angstrom": 2.83, "mean_angstrom": 2.92, "film_atoms": 3, "film_atoms_near_the_least": 3, "near_means_within_angstrom": 0.35}, "Mg–Si": {"least_angstrom": 2.78, "mean_angstrom": 2.79, "film_atoms": 3, "film_atoms_near_the_least": 3, "near_means_within_angstrom": 0.35}, "Mg–Ru": {"least_angstrom": 2.76, "mean_angstrom": 2.88, "film_atoms": 3, "film_atoms_near_the_least": 3, "near_means_within_angstrom": 0.35}}, "in_the_top_angstrom_of_a_cell_of_the_bare_face": "1 Si and 1 Ru", "area_angstrom2": 47.8, "film_principal_strains": [0.0214, 0.0214], "angle_as_laid_between_film_shortest_in_plane_bond_and_face_shortest_repeat_degrees": 0.0, "k_mesh": [4, 3, 1], "crystals": ["RuSi is indexed in Pm-3m, with a = 2.908 Å, as DFT relaxed it. It started from the Materials Project's entry mp-381, which PET-MAD relaxed first.", "AgMg is indexed in Pm-3m, with a = 3.288 Å, as DFT relaxed it. It started from the Crystallography Open Database's entry 1509456, which PET-MAD relaxed first."], "structure_relaxed_by_PET_MAD": {"cell_angstrom": [[0.0, 5.816, 0.0], [-8.225, 0.0, 0.0], [0.0, 0.0, 26.478]], "elements": ["Si", "Si", "Si", "Si", "Ru", "Ru", "Ru", "Ru", "Si", "Si", "Si", "Si", "Ru", "Ru", "Ru", "Ru", "Si", "Si", "Si", "Si", "Ru", "Ru", "Ru", "Ru", "Si", "Si", "Si", "Si", "Ru", "Ru", "Ru", "Ru", "Mg", "Mg", "Mg", "Ag", "Ag", "Ag", "Mg", "Mg", "Mg", "Ag", "Ag", "Ag", "Mg", "Mg", "Mg", "Ag", "Ag", "Ag", "Mg", "Mg", "Mg", "Ag", "Ag", "Ag"], "positions_angstrom": [[-2.054, 1.458, 5.5], [-6.166, 1.458, 5.5], [-2.054, 4.366, 5.5], [-6.166, 4.366, 5.5], [-8.225, 5.815, 5.63], [-4.112, 5.815, 5.63], [-8.225, 2.907, 5.63], [-4.112, 2.907, 5.63], [0.0, 1.454, 7.602], [-4.113, 1.454, 7.602], [0.0, 4.362, 7.602], [-4.113, 4.362, 7.602], [-2.056, 0.0, 7.602], [-6.169, 0.0, 7.602], [-2.056, 2.908, 7.602], [-6.169, 2.908, 7.602], [-2.057, 1.474, 9.691], [-6.171, 1.437, 9.706], [-2.056, 4.381, 9.705], [-6.17, 4.344, 9.69], [-0.001, 0.002, 9.641], [-4.112, 0.002, 9.626], [-0.0, 2.91, 9.647], [-4.114, 2.91, 9.617], [-8.236, 1.464, 11.702], [-4.124, 1.448, 11.672], [-8.216, 4.359, 11.698], [-4.102, 4.373, 11.669], [-2.067, 5.877, 11.686], [-6.157, 5.759, 11.681], [-2.091, 2.96, 11.683], [-6.136, 2.86, 11.683], [-9.682, 4.594, 14.044], [-14.983, 7.048, 14.04], [-12.33, 2.916, 14.033], [-12.334, 5.824, 13.998], [-9.669, 7.48, 14.112], [-14.996, 4.16, 14.11], [-10.973, 6.709, 16.391], [-8.212, 2.908, 16.334], [-13.675, 4.906, 16.391], [-10.993, 3.798, 16.37], [-8.21, 5.818, 16.195], [-13.657, 7.812, 16.367], [-9.584, 4.842, 18.653], [-15.067, 6.78, 18.653], [-12.325, 2.903, 18.653], [-12.326, 5.811, 18.653], [-9.584, 7.75, 18.653], [-15.067, 3.872, 18.653], [-10.955, 6.78, 20.978], [-8.213, 2.903, 20.978], [-13.696, 4.842, 20.978], [-10.954, 3.872, 20.978], [-8.213, 5.811, 20.978], [-13.696, 7.75, 20.978]]}, "structure_relaxed_by_DFT": {"cell_angstrom": [[0.0, 5.816, 0.0], [-8.225, 0.0, 0.0], [0.0, 0.0, 26.478]], "elements": ["Si", "Si", "Si", "Si", "Ru", "Ru", "Ru", "Ru", "Si", "Si", "Si", "Si", "Ru", "Ru", "Ru", "Ru", "Si", "Si", "Si", "Si", "Ru", "Ru", "Ru", "Ru", "Si", "Si", "Si", "Si", "Ru", "Ru", "Ru", "Ru", "Mg", "Mg", "Mg", "Ag", "Ag", "Ag", "Mg", "Mg", "Mg", "Ag", "Ag", "Ag", "Mg", "Mg", "Mg", "Ag", "Ag", "Ag", "Mg", "Mg", "Mg", "Ag", "Ag", "Ag"], "positions_angstrom": [[-2.054, 1.458, 5.5], [-6.166, 1.458, 5.5], [-2.054, 4.366, 5.5], [-6.166, 4.366, 5.5], [-8.225, 5.815, 5.63], [-4.112, 5.815, 5.63], [-8.225, 2.907, 5.63], [-4.112, 2.907, 5.63], [0.0, 1.454, 7.602], [-4.113, 1.454, 7.602], [0.0, 4.362, 7.602], [-4.113, 4.362, 7.602], [-2.056, 0.0, 7.602], [-6.169, 0.0, 7.602], [-2.056, 2.908, 7.602], [-6.169, 2.908, 7.602], [-2.056, 1.472, 9.67], [-6.167, 1.44, 9.694], [-2.056, 4.379, 9.694], [-6.168, 4.347, 9.67], [0.001, 0.001, 9.648], [-4.112, 0.001, 9.618], [0.001, 2.909, 9.653], [-4.112, 2.909, 9.614], [-8.238, 1.464, 11.709], [-4.117, 1.444, 11.674], [-8.21, 4.354, 11.709], [-4.107, 4.374, 11.675], [-2.072, 5.869, 11.667], [-6.151, 5.767, 11.667], [-2.098, 2.946, 11.674], [-6.125, 2.873, 11.674], [-9.69, 4.61, 14.052], [-14.977, 7.027, 14.051], [-12.333, 2.909, 14.048], [-12.334, 5.817, 13.98], [-9.648, 7.49, 14.114], [-15.018, 4.147, 14.114], [-10.966, 6.711, 16.372], [-8.217, 2.907, 16.316], [-13.694, 4.915, 16.372], [-10.994, 3.809, 16.368], [-8.218, 5.816, 16.21], [-13.665, 7.816, 16.367], [-9.585, 4.841, 18.612], [-15.068, 6.78, 18.612], [-12.326, 2.902, 18.612], [-12.327, 5.81, 18.612], [-9.585, 7.749, 18.612], [-15.068, 3.871, 18.612], [-10.956, 6.78, 20.937], [-8.214, 2.902, 20.937], [-13.698, 4.841, 20.937], [-10.956, 3.871, 20.937], [-8.214, 5.81, 20.937], [-13.697, 7.749, 20.937]]}, "work_of_adhesion_is_capped": "The calculated work to part is larger than the metal's own work of cohesion, so the work of adhesion is the latter. The work to part is the interface's, and a margin of under about 0.1 J/m² doesn't settle which would break first.", "run_times": ["search of a film's placings with PET-MAD (56 atoms): 45 s on 16 vCPUs (AMD EPYC).", "r²SCAN+rVV10 relaxation of a slab, 5 runs (24 to 56 atoms): 35 to 83 s each on 16 vCPUs (AMD EPYC)."]}